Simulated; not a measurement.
{"formula": "La3GaSi2", "space_group": "Pnma", "property": "plasma frequency and Fermi velocity", "method": {"name": "r²SCAN", "program": "The DFT code and BoltzTraP2 26.3.1", "known_error": "In our tests on 28 metals, its plasma frequencies missed the measured ones by 13% in the median and were mostly too high, most of all in the magnets Fe and FeSn, at 1.7 and 2.6 times the measured."}, "notes": ["BoltzTraP2 interpolated the bands from 697 irreducible k-points. The sums over the Fermi surface are at 300 K, without spin–orbit coupling. The plasma frequency is Drude's, unscreened. All electrons are taken to have one mean free path λ, which isn't calculated. Correlations that make electrons heavier are left out.", "These are the figures of the magnetic order that is given, and can change much with that order.", "The remaining notes are on the crystal's structure and ground state.", "r²SCAN can give a metal moments that are too large, or that the real one lacks, and can choose the wrong order."], "structure": {"cell": {"a": 12.257, "b": 4.276, "c": 12.313}, "sites": [["La", "4c", 0.0625, 0.25, 0.1165], ["La", "4c", 0.1902, 0.25, 0.7997], ["La", "4c", 0.3813, 0.25, 0.0616], ["Ga", "4c", 0.1395, 0.25, 0.3621], ["Si", "4c", 0.302, 0.25, 0.4887], ["Si", "4c", 0.4637, 0.25, 0.819]], "relaxed_in": "r²SCAN", "starting_structure": "a calculated one from the Alexandria database"}, "values": {"plasma_frequency_eV": 1.23, "rms_fermi_velocity_1e5_m_per_s": 1.63, "resistivity_times_mean_free_path_1e-16_ohm_m2": 58.0, "lowest_plasma_frequency_eV": 0.87, "highest_plasma_frequency_eV": 1.57, "resistivity_times_mean_free_path_along_best_axis_1e-16_ohm_m2": 35.5, "resistivity_times_mean_free_path_along_worst_axis_1e-16_ohm_m2": 106}, "ground_state": {"method": "r²SCAN", "program": "dft", "energy_above_hull_meV_per_atom": 59, "magnetic_order": "antiferromagnetic"}, "notes_on_the_results": {"notes": ["The plasma frequency is 1.57 eV along b, 1.14 along c and 0.87 along a, with a root mean square of 1.23. On their own k-mesh, these sums have 0.59 states per eV and atom at the Fermi level.", "The resistivity times λ is 35.5 × 10⁻¹⁶ Ω m² along b, 70.6 along c and 106 along a, with a harmonic mean of 58.0."]}, "run_times": {"this_property": ["r²SCAN single point with band energies, 8 runs (24 atoms, 144 k-points, spin-polarised): from 61 s (bands at 40 k-points) to 6.4 min (bands at 320 k-points) on 16 vCPUs, summing to 25 min.", "BoltzTraP2, band interpolation and Boltzmann transport, 4 runs (24 atoms): from 5 s (18 bands, 40 irreducible k-points) to 6 s (20 bands, 266 irreducible k-points) on 4 vCPUs (AMD EPYC), summing to 21 s.", "Together these used 6.6 vCPU-hours."]}}